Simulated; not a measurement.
{"formula": "LiBePO4", "space_group": "I-4", "property": "relaxed structure and formation energy", "method": {"name": "r²SCAN", "program": "dft", "known_error": "On oxides and halides in our tests, it missed measured formation enthalpies by 0.07 eV per atom and volumes by 1% on average. Its competing phases and elements may have used any of our builds. Put on one zero, their energies agreed within 0.13 meV per atom in nine of ten, but about one magnetic run in fifty ended in another state."}, "notes": ["A learned potential took the relaxation's first steps, and DFT finished it. No distortion of lower symmetry was looked for, except any that an order of spins or orbitals brings, so the crystal may be unstable against one.", "The hull is built from a list of measured and predicted phases of these elements, in the same method. Most of those were relaxed by a learned potential and then loosely by DFT, which in a few left the potential's cell as it was.", "The formation energy is relative to bcc Li, hcp Be, black P (measured enthalpies usually start from red P or else from white P, which lies higher) and O₂ molecules.", "The gap in r²SCAN is typically 20 to 30% too narrow, by our tests."], "values": {"formation_energy_eV_per_atom": -2.677, "energy_above_hull_meV_per_atom": 23, "cohesive_energy_eV_per_atom": 5.55, "band_gap_eV": 7.43, "gap_is_direct": false, "least_direct_gap_eV": 7.93, "density_g_per_cm3": 2.67, "volume_Å3_per_atom": 9.86, "magnetic_order": "none", "dimensions_of_bonding": 3, "is_polar": false, "nearest_neighbours_Å": {"P–O": 1.54, "Be–O": 1.64, "Li–O": 2.02}, "neighbours": {"Li": "4 O at 2.02 Å [LiO₄ tetrahedron, angles 101 to 127°]", "Be": "4 O at 1.64 Å [BeO₄ tetrahedron, angles 107 to 114°]", "P": "4 O at 1.54 Å", "O": "1 P at 1.54 Å, 1 Be at 1.64 Å and 1 Li at 2.02 Å"}, "shortest_distances_of_other_pairs_Å": {"Li–Be": 3.12}, "lowest_mixture_of_other_formulas": [{"formula": "Li4Be(PO4)2", "space_group": "P2_1/c", "share_of_atoms": 0.536, "formation_energy_eV_per_atom": -2.635, "structure_is_by_analogy": true}, {"formula": "Be3(PO4)2", "space_group": "C2/c", "share_of_atoms": 0.464, "formation_energy_eV_per_atom": -2.707, "structure_is_by_analogy": true}], "energy_above_that_mixture_meV_per_atom": -9}, "structure": {"cell": {"a": 4.409, "c": 7.102}, "sites": [["Li", "2a", 0, 0, 0], ["Be", "2b", 0, 0, 0.5], ["P", "2c", 0, 0.5, 0.25], ["O", "8g", 0.163, 0.2655, 0.3743]], "relaxed_in": "r²SCAN", "before_relaxation": {"source": "a calculated one from the Alexandria database", "space_group": "I-4", "cell": {"a": 4.476, "c": 7.159}, "sites": [["Li", "2a", 0, 0, 0], ["Be", "2b", 0, 0, 0.5], ["P", "2c", 0, 0.5, 0.25], ["O", "8g", 0.1591, 0.265, 0.3742]]}}, "notes_on_the_results": {"notes": ["Through its 4 O, Li shares corners with 4 Be and 4 P. Through its 4 O, Be shares corners with 4 Li and 4 P. Through its 4 O, P shares corners with 4 Li and 4 Be.", "The crystal lies 23 meV per atom above another structure of this formula, one built by analogy with a form of LiZnPO₄, in space group R3. That structure has a formation energy of −2.701 eV per atom and 9.7 Å³ per atom, and is listed with 42 atoms in its primitive cell. On its own mesh of k-points, that structure's gap is 7.1 eV in r²SCAN.", "The relaxed crystal is itself among the listed phases, one from Alexandria.", "No moments survive from a start with parallel spins.", "The band gap is indirect, from a point near k = (0.07, 0.27, 1) to Γ. The least direct gap lies at Γ. Here k is in the reciprocal axes of the conventional cell."]}, "run_times": {"relaxation_and_ground_state": ["The learned potential PET-MAD, first guess at the structure, which DFT may not use (7 atoms): 9 s on 4 vCPUs (AMD EPYC).", "r²SCAN single point, 2 runs (7 atoms): 5 s (5×5×5 k-mesh, spin-polarised) and 6 s (576 k-points) on 4 vCPUs (Intel Xeon).", "r²SCAN relaxation (7 atoms, 5×5×5 k-mesh, 5 steps): 6 s on 4 vCPUs (Intel Xeon 6975P-C).", "r²SCAN single point with band energies, 2 runs (7 atoms, 5×5×5 k-mesh): 3 s (bands at 35 k-points) and 12 s (bands at 126 k-points) on 4 vCPUs.", "Together these used 2.7 vCPU-minutes."]}}